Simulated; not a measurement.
{"material": "R-3c Al₂O₃(0001) on Im-3m Nb(111)", "what": "A dielectric film's permittivity, and the inverse capacitance of its ideal interface, calculated in r²SCAN+rVV10", "check_against_measurements": "The interface capacitance from this method failed its check against measurements, so it is only an ideal, abrupt interface's and shouldn't be taken for a real device's. On six measured capacitors it did worse than guessing, being about 60 m²/F too low for two of amorphous Al₂O₃, for which sapphire stood in, and from 7 too low to 9 too high for the others. The permittivities were far better than guessing, but also missed the bars that were set beforehand: the static one through a few crystals with soft modes, and the electronic one narrowly.", "cell": {"method": "Both lattices are from r²SCAN+rVV10 in VASP, and the electrode is strained to fit the film. This is the pair's smallest fit, whose faces needn't be those that would grow. The learned potential PET-MAD, with D3's dispersion, relaxed 32 placings and chose the endings and how the two lie. r²SCAN+rVV10 in our DFT code then relaxed the stack to 0.01 eV/Å, within any symmetry that it nearly had, and with the electrode's last 3 Å held where that potential left it. The DFT runs have no spin. It wasn't searched for unstable modes, and nothing tests whether the two would react.", "film": {"bulk_lattice_lengths_A": [4.749, 4.749, 12.952], "atoms": 50, "thickness_between_outer_atoms_A": 20.4, "plane_at_the_interface_before_relaxing": "1 Al"}, "electrode": {"bulk_lattice_lengths_A": [3.294, 3.294, 3.294], "atoms": 10, "thickness_between_outer_atoms_A": 7.9, "plane_at_the_interface_before_relaxing": "1 Nb", "strain_in_the_plane": "+1.9% and +1.9%"}, "shortest_distance_across": "2.31 Å, from the electrode's Nb to the film's O"}, "definitions": "The permittivity is along the film's normal. For a film of thickness t, 1/C per area is t/(ε ε₀) plus this one interface's inverse capacitance, and a capacitor's other interface adds its own. t counts from where the film would begin if all its atoms had the density of its middle, and each Å by which that plane is moved into the film adds 11.29/ε m²/F. A negative value only means that the film acts thinner than t. The added oxide thickness is the same quantity in Å of SiO₂. The electrode's imperfect screening is included. A small part of that, the Fermi level's rise within its bands, was worked out from its levels outside the program. Here t counts from 0.69 Å above the electrode's highest atom. Our DFT code's own output counts t from the input's dielectric_boundary, midway between the two sides, and lacks that small part, so it prints another value.", "with_relaxed_ions": {"method": "r²SCAN+rVV10, on 6×6 k-points with 0.15 eV of Gaussian smearing. A charged sheet over the film draws in 3×10¹² electrons per cm², and the values come from a straight line through the potential's change in the film. The ions relax in its field, at 0 K, with the film free along its normal and in shear but clamped in its plane. Constant forces cancel those that the first relaxation left.", "program": "Our DFT code (PAW, 500 eV)", "known_error": "The permittivity was a median of 4% from measurements at room temperature, on 39 crystals, but four of the five measured above 30 came out 18 to 110% too high. The inverse capacitance failed its check, and in trials on about 40 stacks a thicker film, a tighter relaxation or an electrode's finer k-mesh moved it by up to 0.8 m²/F, but for one that then fell into another structure.", "warnings": ["Some of these results are doubtful; see the notes after them."], "errors_from_the_lines_bend_and_any_leak_alone": {"permittivity": 0.1, "inverse_capacitance_m2_per_F": 0.1}, "static_permittivity": 11.3, "inverse_interface_capacitance_m2_per_F": 0.3, "added_oxide_thickness_A": 0.1, "notes_on_the_results": {"warnings": ["The gate stack's results may be inaccurate because the permittivity varies by 1.3% near the middle of the film. Use a thicker film of one material."]}}, "with_frozen_ions": {"method": "r²SCAN+rVV10, on 6×6 k-points with 0.15 eV of Gaussian smearing. A charged sheet over the film draws in 3×10¹² electrons per cm², and the values come from a straight line through the potential's change in the film. The ions are frozen.", "program": "Our DFT code (PAW, 500 eV)", "known_error": "The permittivity was 5% too high on average, against 36 measured crystals. This inverse capacitance wasn't compared with measurements. A k-mesh twice as fine moved it by up to 0.3 m²/F on ten electrodes. VASP repeated it within 0.5 on five of the six stacks that had a value in both codes.", "errors_from_the_lines_bend_and_any_leak_alone": {"permittivity": 0.003, "inverse_capacitance_m2_per_F": 0.03}, "electronic_permittivity": 3.09, "inverse_interface_capacitance_m2_per_F": -0.5, "added_oxide_thickness_A": -0.2}, "bulk_crystal": {"method": "The dielectric response of the film's bulk crystal in r²SCAN+rVV10, along the film's normal, at 0 K and in a fixed cell", "program": "our DFT code", "known_error": "Against measurements, the electronic value was 5% too high on average (41 crystals). The static one was a median of 5% off (43), but up to 60% too high where a mode is soft, and over three times too high in rutile.", "pressure_at_this_lattice_GPa": 0.8, "static_permittivity": 11.2, "electronic_permittivity": 3.08}, "structure": {"about": "As relaxed above. The first 50 atoms are the film's.", "cell_in_the_plane_A": [[4.749, 0.0], [-2.375, 4.113]], "symbols": "Al O O O Al Al O O O Al Al O O O Al Al O O O Al Al O O O Al Al O O O Al Al O O O Al Al O O O Al Al O O O Al Al O O O Al Nb Nb Nb Nb Nb Nb Nb Nb Nb Nb", "positions_A": "0.00 0.00 35.31; 3.18 2.64 35.16; 0.88 1.43 35.16; 3.07 0.04 35.16; 0.00 2.74 34.28; 2.38 1.37 34.02; -0.74 1.46 33.01; 1.48 2.74 33.01; -0.74 4.02 33.01; 2.38 4.11 32.13; 0.00 2.74 31.69; 0.72 1.26 30.83; 0.92 4.11 30.83; 3.11 2.85 30.83; 2.38 1.37 30.00; -2.37 4.11 29.50; 1.65 0.11 28.67; 3.83 1.37 28.67; 1.65 2.63 28.67; 0.00 2.74 27.83; 2.38 1.37 27.35; 0.73 4.00 26.51; -1.45 2.74 26.51; 0.73 1.48 26.51; 2.38 4.11 25.67; 0.00 2.74 25.19; 1.65 2.85 24.35; -0.92 4.11 24.35; 4.02 1.26 24.35; 2.38 1.37 23.51; 0.00 0.00 23.03; 3.10 2.63 22.19; 0.92 1.37 22.19; 3.10 0.11 22.19; 0.00 2.74 21.35; 2.38 1.37 20.86; -0.72 1.48 20.02; 1.46 2.74 20.02; -0.73 4.00 20.02; 4.75 0.00 19.19; 0.00 2.74 18.70; 0.74 1.26 17.86; 3.29 0.00 17.86; 3.10 2.84 17.86; 2.38 1.37 16.96; 0.00 0.00 16.58; 1.61 0.10 15.70; 3.86 1.35 15.70; 1.65 2.67 15.70; 0.00 2.74 14.92; 2.38 1.37 6.00; 0.00 2.74 6.69; -2.37 4.11 7.46; 2.38 1.37 8.51; 0.00 2.74 9.38; -2.37 4.11 10.31; 2.38 1.37 11.21; 0.00 2.74 12.16; -2.37 4.11 13.02; 2.38 1.37 13.93"}, "run_times": ["structure search with the learned potential PET-MAD and D3 (60 atoms): 162 s on 16 vCPUs (AMD EPYC).", "r²SCAN+rVV10 relaxation of the stack in our DFT code (60 atoms): 93 s on 16 vCPUs (AMD EPYC).", "r²SCAN+rVV10 gating of the stack with frozen ions in our DFT code (60 atoms): 71 s on 16 vCPUs (AMD EPYC).", "r²SCAN+rVV10 gating of the stack with relaxed ions in our DFT code (60 atoms): 284 s on 16 vCPUs (AMD EPYC).", "r²SCAN+rVV10 dielectric response of the bulk crystal in our DFT code (10 atoms): 32 s on 16 vCPUs (AMD EPYC)."]}